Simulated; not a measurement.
{"formula": "K4U3TiN8", "space_group": "C2", "property": "altermagnetism and spin splitting", "method": {"name": "r²SCAN", "program": "dft", "known_error": "Its classing of a given order agreed with a second analysis for all 137 antiferromagnets in our tests, so it is as sure as the calculated order and structure."}, "notes": ["These values belong to the calculated collinear order, which may well not be the real one, and another order would have others.", "The values leave out spin–orbit coupling.", "The remaining notes are on the crystal's structure and ground state.", "A partly filled 5f shell has several states in r²SCAN, and a calculation can end in one that is up to 0.1 eV per atom above the lowest, with another gap and another ranking of the magnetic orders. An order of the 5f electrons can distort a crystal far more here than it really does: in our tests it strained a cubic one by 3.5%. In our tests against measurement, r²SCAN bound U₂N₃ too strongly, by 0.12 to 0.15 eV per atom, though it had UN's formation energy right.", "The moments on uranium are the spins alone, without the orbital moment, which opposes the spin and is usually as large or larger. The real moments on uranium, and their order, may be quite different, or they may vanish.", "r²SCAN puts the filled 5f levels of uranium too high and the empty ones too low, so the real gap may be much wider than r²SCAN's.", "The ground state's two gaps alone don't show whether spin–orbit coupling has inverted the bands.", "With spin–orbit coupling a gap in r²SCAN is usually too narrow, unless the bands are inverted, so it needn't be nearer the real one than the gap without.", "r²SCAN can choose the wrong magnetic order, or give one to a crystal that really has none."], "caution": "The crystal's structure or ground state is in some doubt; see the notes after the results.", "values": {"is_altermagnet": false, "largest_spin_moment_within_a_sphere_μB": 0.86}, "structure": {"cell": {"a": 11.877, "b": 6.961, "c": 7.504, "beta": 122.31}, "sites": [["K", "2a", 0, 0, 0], ["K", "2a", 0, 0.4891, 0], ["K", "4c", 0.2443, 0.7641, 0.994], ["U", "2b", 0, 0.5123, 0.5], ["U", "4c", 0.2465, 0.7566, 0.4947], ["Ti", "2b", 0, 0.0478, 0.5], ["N", "4c", 0.0213, 0.251, 0.3399], ["N", "4c", 0.0302, 0.7274, 0.3246], ["N", "4c", 0.2096, 0.0103, 0.652], ["N", "4c", 0.2187, 0.5111, 0.6648]], "relaxed_in": "r²SCAN", "starting_structure": "a calculated one from the Alexandria database"}, "ground_state": {"method": "r²SCAN", "program": "dft", "energy_above_hull_meV_per_atom": 35, "magnetic_order": "antiferromagnetic", "kind_of_order_is_decided_in_this_method": false}, "notes_on_the_results": {"notes": ["In the calculated order, spins are opposed in all of the U2–U2 pairs at 3.48 Å. An element's sites are numbered as they come in the structure. The real crystal's pattern can be another.", "It isn't an altermagnet, since a translation takes one spin's atoms to the other's, which makes the two spins' bands the same at every k-point. None of the orders that were searched is one.", "The remaining notes are on the crystal's structure and ground state.", "The crystal's relaxation began in space group R-3m with 16 atoms in the primitive cell, and didn't keep that symmetry.", "Against the structure on which the magnetic orders were first compared, the lowest one's relaxation strains the crystal by up to 1.8% and shifts atoms by up to 0.29 Å."]}}